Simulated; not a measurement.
{"formula": "Ni2MnGa", "space_group": "I4/mmm", "property": "Raman spectrum", "method": {"name": "harmonic modes at Γ, from force constants by displacements in r²SCAN", "program": "The DFT code, with our own scripts for the modes and their symmetries", "known_error": "In our tests on 8 metals, half of 23 measured Raman lines were met within 2.1%, but three were 13 to 15% off."}, "notes": ["The lines' areas aren't calculated.", "Scattering by magnons is left out.", "The k-points can move a metal's low modes far: in our tests a denser mesh raised one by half in one metal, and made a large imaginary one real in another.", "The remaining notes are on the crystal's structure and ground state.", "r²SCAN can give a metal moments that are too large, or that the real one lacks, and can choose the wrong order."], "caution": "Some of these results are doubtful; see the notes after them.", "structure": {"cell": {"a": 3.88, "c": 6.371}, "sites": [["Ni", "4d", 0, 0.5, 0.25], ["Mn", "2a", 0, 0, 0], ["Ga", "2b", 0, 0, 0.5]], "relaxed_in": "r²SCAN", "starting_structure": "a calculated one from the Materials Project"}, "values": {"lines_allowed_by_symmetry": 2, "strongest_line_cm-1": null, "strongest_line_percent_of_area": null, "strongest_line_efficiency_1e-9_per_cm_per_sr": null, "total_efficiency_1e-9_per_cm_per_sr": null, "lines": [{"frequency_cm-1": 180, "symmetry": "B1g", "kinetic_energy_and_motion": "Ni 100%"}, {"frequency_cm-1": 215, "symmetry": "Eg", "kinetic_energy_and_motion": "Ni 100%"}], "optical_modes_by_where_symmetry_allows_them": {"Raman": "B1g + Eg", "infrared": "2A2u + 2Eu"}}, "ground_state": {"method": "r²SCAN", "program": "dft", "energy_above_hull_meV_per_atom": 0, "magnetic_order": "ferromagnetic"}, "notes_on_the_results": {"notes": ["In r²SCAN the crystal has no gap, so any laser would be in resonance.", "A separate calculation of its harmonic spectrum, by frozen waves, found no imaginary mode at its own wavevectors."]}, "run_times": {"this_property": ["r²SCAN finite-difference Γ-point phonons with their ground state (4 atoms, 17×17×17 k-mesh, spin-polarised): 4.1 min on 16 vCPUs (AMD EPYC)."]}}